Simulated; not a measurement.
{"property": "XPS core-level shifts at a defect", "host": "silicon", "formula": "Si", "space_group": "Fd-3m", "defect": "an interstitial Cd", "symbol": "Cd_i(+2)", "charge": 2, "series": ["Core-level shifts of Cd in silicon", "Core-level shifts of the host's atoms around an interstitial guest in silicon"], "method": "Every value is calculated by DFT, and not measured, in the plane-wave PAW program VASP 6.6.1. The cell has 216 sites, on a lattice from r²SCAN in our DFT code, with one mean-value k-point, a cutoff of 320 eV and the PAW files Cd and Si_GW. The start is the lowest state of this charge in an earlier search of many sites, shapes and spins, in r²SCAN and HSE06. Its relaxation is in the meta-GGA r²SCAN, as a closed shell. That state's bonds, charges and core levels are used to choose at most three atoms, within 5.5 Å of the defect. On that structure, r²SCAN, the screened hybrid HSE06 and the GGA PBEsol give each one's binding energy as the difference of two total energies (ΔSCF), without and with a whole core hole. Its electron leaves the cell, the valence electrons relax, and the atoms and the other core electrons are held. The hole has no spin, and there is no spin–orbit coupling. Such an energy holds a constant of the PAW file, so only its shift is given, from a reference in the same supercell. Our own code aligns each cell with the perfect one by its far atoms' core levels, and takes out the potential of a charged defect's images, as Kumagai and Oba's point charges (Phys. Rev. B 89, 195205) in the crystal's calculated static permittivity. The warm-ups start from neutral atoms' density, which in a charged cell draws a harmless warning from VASP's mixer (BRMIX).", "definitions": "A positive shift is to a higher binding energy. It's that between two peaks of one sample, with one Fermi level, in the limit of few defects. A defect that moves the Fermi level also moves all the peaks together, which isn't counted. A charged defect's own potential is counted, with no screening by free carriers or by a nearby defect of the other sign. The initial-state part is from the Kohn–Sham core level in the ground state, and the screening part is the rest, which is negative where the electrons screen the hole better than at the reference. The final state is the one that an SCF with a closed shell reached, and there are no satellites, widths or intensities. Few atoms lie beside a dilute defect, so a shift doesn't show that its peak could be seen. A small v is a vacancy.", "lab_check": "This method missed its lab check, whose mark was a mean miss of 25%. On 36 shifts of a host's atom with one or two known bonds changed, r²SCAN's mean miss was 0.63 eV, or 56% of the measured shifts' mean size (59% in HSE06 and 52% in PBEsol). Of the 34 that were measured at 0.3 eV or more, it gave 33 the right sign and 1 almost no shift, but it gave the smaller shift of Si–H in silicon the wrong sign. All are lines of O, C, Si, Ge or As, so no metal's line was checked, and none was measured at a lone defect in a bulk crystal. They are of the same bond at a surface, at an interface or in a film, where its strain, screening and charge differ. Our shift was too large in 13 of the 14 where our defect was charged (mostly O–H), and too small in 15 of the 22 where it was neutral. On 6 shifts between two forms of a guest, mostly in heavily doped or implanted samples, r²SCAN's mean miss was 2.55 eV (89%), with every sign right. Most of that miss is from two shifts in SiO₂ between forms of opposite charge, which it made about 2.5 times too large.", "known_error": "In our tests in r²SCAN, a cell about twice as large moved 35 shifts at 16 charged defects by a mean 0.02 eV (1.5% of their mean size) and at most 0.08, and 12 shifts at 6 neutral ones by a mean 0.04 eV (6%) and at most 0.15, at a deep defect in silicon. A cutoff of 600 eV with harder PAW files for the light elements moved 20 shifts by a mean 0.01 eV (0.7%). Like atoms' core levels in the perfect cells differ by up to 0.04 eV, and mostly by under 0.01, so a shift of under 0.1 eV means little. Searching 47 defects again, with three times the random moves, found a state that was over 0.1 eV lower at 5 of their 154 stable charges (3%), all in oxides.", "notes": ["With one k-point, atoms that should be alike beside a deep defect in silicon can differ in their places and shifts, and the most shifted of them is the one given. ", "In our tests on a few gas molecules, the frozen core of this PAW file for Si made Si 2p shifts about 10% larger than all-electron ΔSCF's in PySCF with bonds to F or Cl, and about 20% with bonds to O."], "lines": [{"line": "Cd 3d", "atom": "Cd1", "which": "the defect's own Cd", "neighbours_in_r²SCAN": "10 Si at 2.53 to 2.82 Å", "against": "the line of Cd_Si(-2) in the same crystal", "note": "With the hole the lowest empty level lies only 0.13 eV in r²SCAN above the highest filled one, at this k-point. So some charge may have fallen towards that hole, or another final state may lie close by, and this shift is less sure.", "shift_eV": {"r²SCAN": 3.27, "HSE06": 3.4}, "no_value": {"PBEsol": "With the core hole, a level was partly filled."}, "agreement_between_methods": "The two methods agree on the sign. They span 0.13 eV, or 4% of their mean size.", "parts_in_r²SCAN_eV": {"initial_state": 3.08, "screening": 0.19}, "alignment_and_images_included_in_r²SCAN_eV": 0.9, "reference_sites_in_r²SCAN": [{"neighbours": "4 Si at 2.48 Å"}]}, {"line": "Si 2p", "atom": "Si3", "which": "the Si whose bonds the defect changes most, or one of several such, which is on or near a site of its own, 2.5 Å from the nearest part of the defect", "neighbours_in_r²SCAN": "4 Si at 2.33 to 2.47 Å and 1 Cd at 2.54 Å", "against": "the line of Si in the perfect crystal", "shift_eV": {"r²SCAN": 1.01, "HSE06": 1.03, "PBEsol": 0.94}, "agreement_between_methods": "The three methods agree on the sign. They span 0.09 eV, or 9% of their mean size.", "parts_in_r²SCAN_eV": {"initial_state": 1.13, "screening": -0.12}, "alignment_and_images_included_in_r²SCAN_eV": 0.45, "reference_sites_in_r²SCAN": [{"neighbours": "4 Si at 2.36 Å"}]}], "structure_in_r²SCAN": {"shape": "One Cd lies between the sites, with 10 Si at 2.53 to 2.82 Å.", "largest_force_eV_per_Å": 0.02, "triplet_above_the_closed_shell_at_this_structure_and_k_point_eV": 0.71, "nearest_and_most_shifted_atoms": {"columns": "atom, x, y and z (Å from the defect's middle), and initial-state shift (eV; Cd 3d and Si 2p) from its own site in the perfect crystal, or for one of the defect's own atoms from its reference", "rows": ["Cd1 0.000 0.000 0.000 +3.08", "Si2 1.463 1.464 -1.463 +1.13", "Si3 -1.470 -1.469 -1.454 +1.13", "Si4 1.454 -1.469 1.470 +1.13", "Si5 -1.470 1.454 1.470 +1.13", "Si6 2.803 -0.003 0.004 +0.92", "Si7 -0.004 -0.003 -2.803 +0.92", "Si8 -0.004 2.804 0.004 +0.92", "Si9 -0.008 -2.815 0.009 +0.91", "Si10 -0.008 -0.008 2.815 +0.91", "Si11 -2.815 -0.007 0.008 +0.91", "Si12 1.379 -1.389 -4.104 +0.53", "Si13 4.104 -1.389 -1.379 +0.53", "Si14 4.104 1.380 1.390 +0.53", "Si15 -1.390 1.380 -4.104 +0.53", "Si16 1.379 4.105 1.390 +0.53"]}, "references": {"Cd_Si(-2)": "One Cd lies on a 4-fold site of Si, with 4 Si at 2.48 Å."}, "primitive_cell_Å": ["0.0000 2.7221 -2.7221", "-2.7221 -2.7221 0.0000", "0.0000 2.7221 2.7221"], "supercell_matrix": [[-3, -6, -3], [-3, 0, 3], [-3, 0, -3]], "nearest_image_Å": 16.3}, "run_times": ["r²SCAN relaxation in VASP, with core levels and a triplet's single point, 2 runs (216 to 217 atoms): 611 to 700 s each on 16 vCPUs (AMD EPYC).", "r²SCAN relaxation of the perfect cell in VASP, with core levels and Bader charges (216 atoms): 466 s on 16 vCPUs (AMD EPYC).", "r²SCAN single point in VASP, and its Bader charges in critic2 (216 atoms): 447 s on 16 vCPUs (Intel Xeon).", "r²SCAN single points without a core hole and with each, in VASP, from a semilocal warm-up, 3 runs (216 to 217 atoms): 435 to 2,014 s each on 16 vCPUs (AMD EPYC, Intel Xeon).", "HSE06 single point without a core hole, in VASP, from a semilocal warm-up, 3 runs (216 to 217 atoms): 1,149 to 1,362 s each on 16 vCPUs (AMD EPYC).", "HSE06 single point with a core hole, in VASP, from a semilocal warm-up, 4 runs (216 to 217 atoms): 870 to 1,632 s each on 16 vCPUs (AMD EPYC).", "PBEsol single points without a core hole and with each, in VASP, from a semilocal warm-up, 3 runs (216 to 217 atoms): 280 to 804 s each on 16 vCPUs (AMD EPYC).", "PBEsol single point without a core hole, in VASP, from a semilocal warm-up (216 atoms): 156 s on 16 vCPUs (AMD EPYC)."]}